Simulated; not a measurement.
{"formula": "CuMnGaTe4", "space_group": "P4_122", "property": "magnetic ground state among collinear orders", "method": {"name": "r²SCAN+rVV10", "program": "dft", "known_error": "On metals of V to Ni other than oxides and halides in our tests, it told rightly whether a magnet has a net moment or is an antiferromagnet in 82 of 96, made strong magnets' net moments 14% too large on average, and gave moments to 13 of 22 that have no magnetic order. Its competing phases and elements may have used any of our builds. Put on one zero, their energies agreed within 0.13 meV per atom in nine of ten, but about one magnetic run in fifty ended in another state."}, "notes": ["The moments are spins alone, and a site's is that within a sphere whose radius is about 0.4 of its atom's shortest bond.", "A label such as Te1 counts that element's sites, in the structure's order.", "The values with spin–orbit coupling rest on a further run, with no atom moved and the spins started along c. All the others leave it out.", "The polarisation is averaged over about 0.1 eV.", "Moments that are too large can reverse the polarisation's sign, as they do in iron.", "In our tests, without rVV10, r²SCAN made most magnetic metals' net moments too large, a few by over half. A weak moment can be several times too large, and even a large one may not be real."], "caution": "Some of these results are doubtful; see the notes after them.", "structure": {"cell": {"a": 8.014, "c": 11.168}, "sites": [["Cu", "4c", 0.2503, 0.2503, 0.375], ["Mn", "4a", 0, 0.2435, 0], ["Ga", "4b", 0.5, 0.2536, 0], ["Te", "8d", 0.0075, 0.2454, 0.7574], ["Te", "8d", 0.2422, 0.4857, -0.0011]], "relaxed_in": "r²SCAN+rVV10", "starting_structure": "a calculated one from the Open Quantum Materials Database"}, "values": {"magnetic_order": "ferromagnetic", "kind_of_order_is_decided_in_this_method": true, "net_moment_μB_per_formula_unit": 3.11, "magnetisation_T": 0.2, "site_moments_μB": {"Cu": -0.08, "Mn": 3.68, "Te1": -0.12, "Te2": -0.07}, "spin_polarisation_at_fermi_level_percent": 41, "with_spin_orbit": {"sizes_of_spin_moments_μB": {"Mn": 3.7}, "net_spin_moment_μB_per_formula_unit": 3.21}, "without_it_on_the_same_k_points": {"sizes_of_spin_moments_μB": {"Mn": 3.66}, "net_spin_moment_μB_per_formula_unit": 3.11}, "list_of_orders": [{"order": "parallel spins", "energy_meV_per_magnetic_atom": 0}, {"order": "spins opposed in none of the Mn–Mn pairs at 3.93 Å and half at 6.93 Å", "energy_meV_per_magnetic_atom": 16.6}, {"order": "spins opposed in 1/4 of the Mn–Mn pairs at 3.93 Å and half at 6.93 Å", "energy_meV_per_magnetic_atom": 26}, {"order": "spins opposed in half of the Mn–Mn pairs at 3.93 Å and all at 6.93 Å", "energy_meV_per_magnetic_atom": 28}, {"order": "spins opposed in all of the Mn–Mn pairs at 3.93 Å and none at 6.93 Å", "energy_meV_per_magnetic_atom": 30}]}, "ground_state": {"method": "r²SCAN+rVV10", "program": "dft", "energy_above_hull_meV_per_atom": 87}, "notes_on_the_results": {"notes": ["By their coarse meshes of k-points, the list's energies can be several meV off.", "This is the lowest state found from eight collinear starts. The list's distances and energies, per Mn, are from rougher runs with fewer k-points, on the structure relaxed from parallel spins. With the full k-points, and relaxed only where that promised a gain, the best other state lies 17.0 meV per Mn higher. The list leaves out further states, from +35 up.", "It isn't a half-metal: the minority spin has a gap of 0.09 eV, but the Fermi level lies 0.19 eV below it."]}}